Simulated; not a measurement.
{"formula": "KCu2NbSe4", "space_group": "Ama2", "property": "point defect", "of": {"defect": "interstitial Se"}, "method": {"name": "HSE06 supercell at one k-point, with the atoms held where r²SCAN+rVV10 left them after a search in PBEsol, and corrected for its size", "program": "VASP 6.6.1, with our DFT code for the band gap and the permittivities, and pydefect 0.10.1 for the correction"}, "notes": ["Charges from +2 to −2 were calculated, in a supercell of 48 atoms whose images lie 9.5 Å apart. There, at one mean-value k-point, away from Γ, VASP relaxed 16 defect structures with PBEsol, and then, with r²SCAN+rVV10, the best at each charge that the defect held. A relaxation stops, often at its first step in the second functional, once it is predicted to gain under 4 meV more in the first or 8 meV in the second, and that gain is counted. One that runs out of steps may have up to 50 meV left. The size correction (after Kumagai and Oba) uses a static permittivity of 8.4 to 14.1 by axis.", "Each charge's spin was chosen at a k-point that splits degenerate levels, and in PBEsol unless another came close there, so a higher one may be the true one. Only its likeliest places were calculated, so a lower one may have been missed. Only the nearest neighbours are listed, so longer bonds may be left out.", "The remaining notes are on the crystal's structure and ground state.", "r²SCAN+rVV10 puts Cu's and Ag's filled d levels too high, so such a compound's gap is typically 0.6 to 1.1 eV too narrow, and can close."], "caution": "Some of these results are doubtful; see the notes after them.", "structure": {"cell": {"a": 7.62, "b": 18.814, "c": 5.639}, "sites": [["K", "4b", 0.25, 0.1822, 0], ["Cu", "4a", 0, 0, 0.2634], ["Cu", "4b", 0.25, 0.3929, 0.2453], ["Nb", "4b", 0.25, 0.3895, 0.7454], ["Se", "4b", 0.25, 0.2868, 0.4904], ["Se", "4b", 0.25, 0.4972, 0.4972], ["Se", "8c", 0.0089, 0.1076, 0.4964]], "relaxed_in": "r²SCAN+rVV10", "starting_structure": "a measured one from the Crystallography Open Database"}, "values": {"host_band_gap_eV": 2.21, "stable_charges": [0, -1], "transition_levels": [{"charges": "0/-1", "above_valence_band_eV": 2.0, "below_conduction_band_eV": 0.21}]}, "ground_state": {"method": "r²SCAN+rVV10", "program": "our DFT code", "energy_above_hull_meV_per_atom": 0, "magnetic_order": "none"}, "notes_on_the_results": {"notes": ["VASP then ran HSE06 on five of the defect's structures and on the perfect cell, with the atoms held. Those are the states that were stable in r²SCAN or might become so, and the hybrid hasn't tested any other charge. The valence-band top is the perfect cell's highest level, moved by r²SCAN's step from its k-point to the true top, and the gap of 2.2 eV is HSE06's by our DFT code.", "As the Fermi level rises through the gap, the defect's charge goes from 0 to −1. (0/−1) lies 2.00 eV above the valence-band top and 0.21 eV below the conduction-band bottom. No positive state was found to be stable in the gap (though the crossing (+1/0) lies only 0.46 eV inside the valence band).", "Counting from the valence-band top, the study from r²SCAN+rVV10's energies, in the same gap, has (0/−1) at 1.83 eV; (−1/−2) at 2.18 eV.", "At a charge of −1, with one unpaired electron and 76% of the atoms' spin on two Se, it has 1 Nb at 2.57 Å, 1 Se at 2.80 Å and 2 K at 3.17 Å, and one Se atom has moved 1.0 Å away from it. At a charge of 0, it has 1 Se at 2.41 Å and 1 Nb at 2.57 Å, and one Se atom has moved 0.8 Å away from it.", "Not every starting structure settled in the search for a distortion that traps a hole at a charge of −2, so a lower state at a charge of −1 may have been missed."], "on_the_method": {"known_error": "This sort of defect wasn't checked systematically, but donors' levels deeper than 0.1 eV were 0.3 eV from measured ones on average, and anion vacancies' 0.5 eV."}}, "run_times": {"this_property": ["Our DFT code, r²SCAN single point, 2 runs (16 atoms): 21 s (24 k-points) and 43 s (120 k-points) on 4 vCPUs (AMD EPYC).", "Our DFT code, r²SCAN single point with band energies (16 atoms, 24 k-points, bands at 50 k-points): 20 s on 16 vCPUs (AMD EPYC).", "Our DFT code, r²SCAN single point with band energies (16 atoms, 24 k-points, bands at 18 k-points): 38 s on 4 vCPUs (AMD EPYC).", "Our DFT code, HSE06 single point with band energies (16 atoms, 36 k-points, bands at 3 k-points): 4.2 min on 16 vCPUs (AMD EPYC).", "Our DFT code, r²SCAN single point with band energies (16 atoms, 48 k-points, bands at 4 k-points): 33 s on 4 vCPUs (Intel Xeon).", "Our DFT code, r²SCAN DFPT Γ-point phonons, permittivity and Born charges with their ground state (16 atoms, 48 k-points, further k-points of its own for the field's response): 1.9 min on 16 vCPUs (AMD EPYC).", "Our DFT code, r²SCAN DFPT Γ-point phonons with their ground state (16 atoms, 162 k-points): 2.4 min on 16 vCPUs (AMD EPYC).", "pydefect, finite-size charge corrections, 28 runs: 2 to 8 s each on 4 vCPUs (AMD EPYC), summing to 96 s.", "Its runs, timed or not, include those on the perfect crystal, and the semilocal search for the defect's structures."]}}